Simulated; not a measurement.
{"series": "Capture at the (-1/-2) level of Ge_Si in α-quartz SiO₂, alone and with a neighbouring defect", "what_changes": "the neighbour", "about": "These values are gathered from the members' own records, and the series may have further members that aren't given here. A pair of members is compared in the methods that have both. The methods disagree on it if two put it in opposite orders, each by more than any stated margin, and it's otherwise too close to tell if one is within that margin. Signs are counted likewise. A percentage is null where the mean size is within the margin. Agreement between methods doesn't show that they're right.", "quantities": [{"quantity": "the level above the valence band, in eV", "methods_and_checks": ["DFT, in supercells of 120 to 224 sites, with the screened hybrid HSE06, r²SCAN with 1/ε∞ of exact exchange (DD-r²SCAN), the middle-range hybrid HISS and plain r²SCAN. Each has its own band edges and its own curves, along the line between the two charges' minima. A small v is a vacancy. HSE06's levels passed their lab check, missing 55 measured ones, mostly in Si, Ge and GaN, by 0.13 eV on average (10% of the gap), while HISS's and r²SCAN's failed it. HSE06's differences within a host missed by 0.14 eV, nearly their own mean size, its only three in oxides were about 0.4 eV too shallow, and no gate oxide or silicon nitride was checked."], "members": [{"member": "Ge_Si–v_O", "note": "Its own record has further notes. The search for starts, in HSE06 or r²SCAN, met a state well under its own lowest Ge_Si–v_O(-2), at this charge or another, in which the host had rearranged further or another defect had formed. That state wasn't taken as a start.", "HSE06": 7.29, "HISS": 8.2, "r²SCAN": 6.42}, {"member": "C_O–Ge_Si", "note": "Its own record has further notes.", "HSE06": 5.66, "DD-r²SCAN": 7.73, "HISS": 6.59, "r²SCAN": 4.86}, {"member": "C_Si–Ge_Si", "note": "-1 is never the stable charge. Its own record has further notes."}, {"member": "Ge_Si–Mg_Si", "note": "Its own record has further notes.", "HSE06": 3.06, "DD-r²SCAN": 4.89, "HISS": 3.72, "r²SCAN": 2.41}, {"member": "Ge_Si–S_O", "note": "-1 is never the stable charge. Its own record has further notes. In Ge_Si–S_O(-2), S has left its site. Its -2 is a form that was reached from a neighbouring charge, 0.31 eV (4% of the gap) under the search's, and other members may have such a form uncounted. The search for starts, in HSE06 or r²SCAN, met a state well under its own lowest Ge_Si–S_O(-1), at this charge or another, in which the host had rearranged further or another defect had formed. That state wasn't taken as a start. The search for starts, in HSE06 or r²SCAN, met a state well under its own lowest Ge_Si–S_O(-2), at this charge or another, in which the host had rearranged further or another defect had formed. That state wasn't taken as a start.", "HSE06": 6.58, "DD-r²SCAN": 8.47, "HISS": 7.37, "r²SCAN": 5.7}, {"member": "Ge_Si–Ge_Si", "note": "-1 is never the stable charge. Its own record has further notes. Its -2 is a form that was reached from a neighbouring charge, 1.17 eV (15% of the gap) under the search's, and other members may have such a form uncounted. The search for starts, in HSE06 or r²SCAN, met a state well under its own lowest Ge_Si–Ge_Si(-2), at this charge or another, in which the host had rearranged further or another defect had formed. That state wasn't taken as a start.", "HSE06": 5.82, "DD-r²SCAN": 7.78, "HISS": 6.6, "r²SCAN": 4.97}, {"member": "Ge_Si–Sn_Si", "note": "Its own record has further notes. The search for starts, in HSE06 or r²SCAN, met a state well under its own lowest Ge_Si–Sn_Si(-1), at this charge or another, in which the host had rearranged further or another defect had formed. That state wasn't taken as a start. The search for starts, in HSE06 or r²SCAN, met a state well under its own lowest Ge_Si–Sn_Si(-2), at this charge or another, in which the host had rearranged further or another defect had formed. That state wasn't taken as a start.", "HSE06": 6.46, "DD-r²SCAN": 8.37, "HISS": 7.28, "r²SCAN": 5.52}]}, {"quantity": "the mean of the two charges' relaxation energies, in eV", "methods_and_checks": ["DFT, in supercells of 120 to 224 sites, with the screened hybrid HSE06, r²SCAN with 1/ε∞ of exact exchange (DD-r²SCAN), the middle-range hybrid HISS and plain r²SCAN. Each has its own band edges and its own curves, along the line between the two charges' minima. A small v is a vacancy. These missed their lab check: 20 in HSE06, mostly in GaN, were too large by 0.17 eV on average (53% of their mean), as an offset and not a factor, though changes within a host were good to 28%."], "members": [{"member": "Ge_Si–v_O", "note": "Its own record has further notes.", "HSE06": 1.46, "HISS": 1.58, "r²SCAN": 1.36}, {"member": "C_O–Ge_Si", "note": "Its own record has further notes.", "HSE06": 1.95, "DD-r²SCAN": 2.07, "HISS": 2.06, "r²SCAN": 1.84}, {"member": "C_Si–Ge_Si", "note": "-1 is never the stable charge. Its own record has further notes."}, {"member": "Ge_Si–Mg_Si", "note": "Its own record has further notes.", "HSE06": 1.08, "DD-r²SCAN": 1.52, "HISS": 1.45, "r²SCAN": 0.73}, {"member": "Ge_Si–S_O", "note": "-1 is never the stable charge. Its own record has further notes. In Ge_Si–S_O(-2), S has left its site. Its -2 is a form that was reached from a neighbouring charge, 0.31 eV (4% of the gap) under the search's, and other members may have such a form uncounted.", "HSE06": 1.8, "DD-r²SCAN": 1.93, "HISS": 1.9, "r²SCAN": 1.7}, {"member": "Ge_Si–Ge_Si", "note": "-1 is never the stable charge. Its own record has further notes. Its -2 is a form that was reached from a neighbouring charge, 1.17 eV (15% of the gap) under the search's, and other members may have such a form uncounted.", "HSE06": 2.74, "DD-r²SCAN": 3.1, "HISS": 3.04, "r²SCAN": 2.53}, {"member": "Ge_Si–Sn_Si", "note": "Its own record has further notes.", "HSE06": 1.48, "DD-r²SCAN": 1.59, "HISS": 1.61, "r²SCAN": 1.4}]}, {"quantity": "the classical barrier to capturing an electron, in eV, where the level is in the gap and the curves give one under 2.5", "methods_and_checks": ["DFT, in supercells of 120 to 224 sites, with the screened hybrid HSE06, r²SCAN with 1/ε∞ of exact exchange (DD-r²SCAN), the middle-range hybrid HISS and plain r²SCAN. Each has its own band edges and its own curves, along the line between the two charges' minima. A small v is a vacancy. These missed their lab check: half of 16 in HSE06 were 0.12 to 2.3 eV where the measured activation energy is under 0.09, so a high one doesn't show that the real capture is slow."], "members": [{"member": "Ge_Si–v_O", "note": "Its own record has further notes."}, {"member": "C_O–Ge_Si", "note": "Its own record has further notes.", "HISS": 0.07}, {"member": "C_Si–Ge_Si", "note": "-1 is never the stable charge. Its own record has further notes."}, {"member": "Ge_Si–Mg_Si", "note": "Its own record has further notes."}, {"member": "Ge_Si–S_O", "note": "-1 is never the stable charge. Its own record has further notes. In Ge_Si–S_O(-2), S has left its site. Its -2 is a form that was reached from a neighbouring charge, 0.31 eV (4% of the gap) under the search's, and other members may have such a form uncounted.", "HSE06": 0.07}, {"member": "Ge_Si–Ge_Si", "note": "-1 is never the stable charge. Its own record has further notes. Its -2 is a form that was reached from a neighbouring charge, 1.17 eV (15% of the gap) under the search's, and other members may have such a form uncounted.", "HSE06": 0.09, "DD-r²SCAN": 0.0, "HISS": 0.06}, {"member": "Ge_Si–Sn_Si", "note": "Its own record has further notes.", "HSE06": 0.0, "DD-r²SCAN": 0.07, "HISS": 0.0}]}]}